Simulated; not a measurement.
{"formula": "TlGeRuO6", "space_group": "P312", "property": "orbital make-up of the electronic states", "method": {"name": "r²SCAN, with Löwdin's projections of the states", "program": "our DFT code", "known_error": "In our tests on 61 crystals, our DFT code and VASP agreed within 0.05 eV on a centre and 1 point on a share nine times in ten, but another choice of orbitals often changes a share by 10 to 60% of itself, and typically moves a centre by 0.1 eV, or by 0.3 for an early metal's d and 0.7 for a metal's p."}, "notes": ["Our DFT code projects the states on free atoms' orbitals, made orthogonal by Löwdin's method, and our own script averages over energy, so counts and shares are approximate.", "A shell's centre is the mean energy of the middle 80% of its filled states, over all its element's atoms, and its marks are the means around their 10% and 90% points. Its count includes its share of the bonds, so a formally empty shell has one too.", "What a shell has below the lowest energy that is counted, as in the 2s bands of N, O and F, is left out, so its count can be short.", "Energies are from the valence-band top, and states are counted down to −12 eV, or −17 for Tl 6s and Ge 4s. A shell may have gaps between its marks, so its centre is a mean and needn't be a level. Weight in a distant band can pull a mark far out, and the centre too.", "The shares of the highest filled and the lowest empty state are means over any states that are degenerate with them. Those within 0.3 eV can differ, since a flatter band nearby can outweigh that state.", "The rest of the states lies in shells that aren't named, such as most elements' outer s, or in no orbital, as between the atoms. Most metals' empty p shells aren't projected on, so their neighbours' counts and shares take in part of that weight.", "These states are calculated without spin–orbit coupling, which would split Tl 6p.", "The remaining notes are on the crystal's structure and ground state.", "The magnetic orders were compared without spin–orbit coupling, which is strong on Ru, and can change which is lowest.", "r²SCAN can choose the wrong magnetic order, or give one to a crystal that really has none."], "caution": "The crystal's structure or ground state is in some doubt; see the notes after the results.", "structure": {"cell": {"a": 5.07, "c": 4.707}, "sites": [["Tl", "1a", 0, 0, 0], ["Ge", "1d", "1/3", "2/3", 0.5], ["Ru", "1f", "2/3", "1/3", 0.5], ["O", "6l", 0.0073, 0.3713, 0.2794]], "relaxed_in": "r²SCAN", "starting_structure": "a calculated one from the Alexandria database"}, "values": {"filled_shells": {"Tl 6s": {"electrons_per_atom": 0.8, "centre_eV": -5.9, "lower_mark_eV": -8.0, "upper_mark_eV": -2.6}, "Tl 6p": {"electrons_per_atom": 0.7, "centre_eV": -4.05, "lower_mark_eV": -6.5, "upper_mark_eV": -1.6}, "Ge 4s": {"electrons_per_atom": 0.6, "centre_eV": -7.64, "lower_mark_eV": -9.1, "upper_mark_eV": -4.0}, "Ge 4p": {"electrons_per_atom": 0.9, "centre_eV": -5.07, "lower_mark_eV": -6.8, "upper_mark_eV": -2.4}, "Ru 4d": {"electrons_per_atom": 5.5, "centre_eV": -4.04, "lower_mark_eV": -6.7, "upper_mark_eV": -0.4}, "O 2p": {"electrons_per_atom": 4.9, "centre_eV": -3.23, "lower_mark_eV": -6.6, "upper_mark_eV": -1.0}}, "shares_within_0.3_eV_of_the_valence_band_top_percent": {"O 2p": 61, "Ru 4d": 34, "Ge 4p": 1, "Tl 6p": 1, "Tl 6s": 1, "the rest": 2}, "shares_within_0.3_eV_of_the_conduction_band_bottom_percent": {"Ru 4d": 56, "O 2p": 29, "Tl 6s": 7, "Ge 4p": 1, "Tl 6p": 1, "Ge 4s": 1, "the rest": 4}, "shares_of_the_highest_filled_state_percent": {"O 2p": 68, "Ru 4d": 30, "Tl 6s": 1, "the rest": 1}, "shares_of_the_lowest_empty_state_percent": {"Ru 4d": 51, "O 2p": 32, "Tl 6s": 9, "Ge 4s": 2, "Ge 4p": 1, "Tl 6p": 1, "the rest": 4}}, "ground_state": {"method": "r²SCAN", "program": "our DFT code", "energy_above_hull_meV_per_atom": 7, "magnetic_order": "antiferromagnetic"}, "notes_on_the_results": {"notes": ["The remaining notes are on the crystal's structure and ground state.", "A non-collinear magnetic order, of which none was calculated, is likely to be lower.", "Without a U, the gap in r²SCAN of a compound with moments on an open d shell can be several times too narrow."]}, "run_times": {"this_property": ["Our DFT code, r²SCAN single point with density of states (18 atoms, 96 k-points, 1,053-point k-mesh for the density of states, spin-polarised): 72 s on 16 vCPUs (Intel Xeon)."]}}